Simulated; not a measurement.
{"formula": "ZnBeS2", "space_group": "I-42d", "property": "spin–orbit splittings at the band edges", "method": {"name": "r²SCAN with spin–orbit coupling", "program": "dft", "known_error": "In our tests on 11 semiconductors with no atom heavier than tellurium, r²SCAN's split-off energies were typically 5% under the measured ones (in Carrier and Wei, arXiv:cond-mat/0403409), while its gaps are usually too narrow, and its spin splittings have had only one test against measurement (Sakano et al., arXiv:1205.3005)."}, "notes": ["The bands, and so the gap, were made self-consistent with spin–orbit coupling, with no atom moved.", "The remaining notes are on the crystal's structure and ground state.", "The gap in r²SCAN is typically 20 to 30% too narrow, by our tests."], "values": {"r²SCAN_gap_without_the_coupling_eV": 3.56, "r²SCAN_gap_with_the_coupling_eV": 3.55, "valence_top_at": "Γ", "conduction_bottom_at": "Γ", "valence_split_off_energy_eV": 0.074, "valence_spin_splitting_meV": 1, "valence_spin_splitting_coefficient_α_eV_Å": 0.08, "conduction_spin_splitting_meV": 0, "conduction_spin_splitting_coefficient_α_eV_Å": "under 0.05"}, "structure": {"cell": {"a": 5.152, "c": 10.126}, "sites": [["Zn", "4a", 0, 0, 0], ["Be", "4b", 0, 0, 0.5], ["S", "8d", 0.284, 0.25, 0.125]], "relaxed_in": "r²SCAN", "starting_structure": "a calculated one from the Alexandria database"}, "ground_state": {"method": "r²SCAN", "program": "dft", "energy_above_hull_meV_per_atom": 12, "magnetic_order": "none"}, "notes_on_the_results": {"notes": ["Without the coupling, the valence edge at Γ has three levels within 38 meV. With it, the second pair of levels there lies 28 meV lower than the first, and the third 94 meV lower. That fits one threefold level which the crystal field has split, with a split-off energy of 74 meV, though the levels' orbitals weren't examined.", "Without the coupling, the conduction edge isn't a threefold level that lies clear of the other bands, so it gets no split-off energy.", "Spins at the valence edge: the band's two branches lie 1.3 meV apart. The edge lies 0.009 Å⁻¹ from Γ, where time reversal makes them meet, and under 1 meV higher than the band there. Near Γ they part by 2αk, with a linear coefficient α of 0.08 eV Å across [0 0 1] and next to nothing along it. The spins turn the opposite way to k as k goes round the point, in Dresselhaus's pattern. Their component along any one axis makes up at most 50% of their squared length, with each direction of k weighted by its splitting squared.", "Spins at the conduction edge: the band's two branches lie within 1 meV of each other. Near Γ they have no splitting that is linear in k, or one with a coefficient under 0.05 eV Å."]}, "run_times": {"this_property": ["r²SCAN+SOC single point with band energies (8 atoms, 75 k-points, with a search for the band edges): 13 s on 16 vCPUs (AMD EPYC)."]}}